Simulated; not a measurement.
{"title": "A matched pair for the selective deposition of Rh: Rh(acac)₃, with no inhibitor, on Ru(0001) and on Si₃N₄", "precursor": "Rh(acac)₃ [tris(acetylacetonato)rhodium]", "co-reactant": "H₂ [hydrogen]", "series": ["Selective deposition: each precursor, with no inhibitor, on two surfaces. The first is bare Ru(0001), and the second is amorphous Si₃N₄ with 4.3 NH₂ and 4.3 NH per nm²"], "method": "Plane-wave PAW DFT, on periodic slabs. Learned potentials quenched any glass and proposed the poses and paths, and r²SCAN+rVV10 refined the lowest, so it gives the structures, bond lengths and charges. The other functionals' energies are single points on those structures, with hybrids only where the slab has a gap. A lower pose or path may exist, and only a few sorts of first reaction were searched.", "known_errors": "Such calculations failed our test of whether they predict a measured selectivity. A kinetic rule, which we fixed beforehand, turned their energies into a call of growth on one surface, on the other, or with no selectivity. It was right for 22 of 50 published cases (44%), where always saying “no selectivity” is right for 25. Of the 25 selective cases it got 6 and had 3 backwards, and it called 9 of the other 25 selective. Where all the functionals agreed it was right for 19 of 38. On 24 further cases it got 11, as does that same guess. This tests the slabs, the energies and that rule together, and says nothing of any one energy's accuracy. The simpler comparisons of rates that are given here weren't tested themselves, and neither they nor the methods' agreement should be read as a forecast of whether or where a film grows. Each surface is one small, ideal patch, which is taken to stay as it is. A rate is that of the most reactive site that was found, however scarce, so a face with few such sites can seem as reactive as one with many. Steps, grain boundaries, dirt, later reactions, the precursor's decomposition in the gas and the growth of nuclei are left out, so a ratio of first steps' rates isn't a film's selectivity. This method's transition states missed our check against measurements: r²SCAN+rVV10 put 18 of 19, mostly of small molecules on silicon and metals, lower against the gas than experiments do, and was off by 0.38 eV on average (76% of their mean size, or 3.7 decades in a rate at 250 °C), and rev-vdW-DF2 by 0.30 eV (59%). A second check judged r²SCAN+rVV10's mean errors by pass marks that we fixed beforehand. Its measurements are mostly of small molecules, and its desorptions mostly of weakly bound ones, near 200 K. The 55 free-energy barriers to desorption from metals were 22% off, mostly too high, which passes, but is no better than guessing one value for all (rev-vdW-DF2 was 30% off, mostly too low, and misses). Without Au and Ag r²SCAN+rVV10's error is 32%, which would miss. The 31 on bare oxides and graphite were 18% off, which passes (rev-vdW-DF2 was 29% off, and misses). The 20 prefactors of desorption were 1.5 decades off, mostly too high, which only just passes, but is no better than guessing one value for all. The 16 free-energy barriers to a first reaction on metals were 26% off, mostly too low, which misses (rev-vdW-DF2 was 26% off, mostly too low, and misses). The 14 free-energy barriers to a layer's decomposition on metals were 51% off, mostly too high, which misses, and is no better than guessing one value for all (rev-vdW-DF2 was 50% off, and misses). The worst was four times too high, in a perfect layer that left its fragments no free site, and 3 more layers gave no value. The 10 chances that a precursor reacts at a collision were 4.2 decades off, too high in 8, which misses, and is no better than guessing one value for all (rev-vdW-DF2 was 4.0 decades off, too high in 8, and misses). About half of those references are our estimates from the dose that saturates a face, whereas the calculation is for its best site. The 12 chances that H₂ or CH₄ reacts at a collision with a metal were 1.6 decades off, too high in 12, which passes (rev-vdW-DF2 was 1.0 decades off, too high in 10, and passes). The 43 full layers' densities were 27% off, which misses. On metals the outcome was right for 42 of 43 molecules that react on heating, and 18 of 27 that leave whole, which misses. Another 5 of its slowest cases hadn't ended. No rate was checked for a precursor of Mo, Ru or Hf, on a native oxide, or for any precursor on a layer. The Si₃N₄ slab isn't in its lowest form. The values here count from the slab as it was prepared, unless they say otherwise.", "definitions": "Energies are electronic ones, in eV, with no zero-point term. A binding energy, a top and a reaction energy count from the surface and the molecule apart, and are negative where they lie lower. A reaction's top is its highest saddle, or what stands in for one, and its products may lie higher still. Its barrier is that top above the whole molecule's bound state, as it's given. No barrier was searched between that state and the gas or a path's start, so the desorption barrier is taken as the binding's size. A reaction's values are those of the site where its path was followed, and its product may lie lower at another. A table of the fastest reaction's rates takes each method's own fastest at each temperature. A star marks what is bound to the surface, and ·H a molecule or ligand that has taken up a hydrogen.", "rates": {"about": "Rates are by transition-state theory, from each named method's energies on r²SCAN+rVV10's structures, with a value for each temperature. The spread is the range of the methods' logarithms. rev-vdW-DF2 and optB88-vdW are close kin, so their agreement shows little. Gases are ideal, with their translation, rigid rotation, symmetry number and spin. Calculated vibrations are r²SCAN+rVV10's harmonic ones, of the whole molecule and of the surface's light atoms that it engages. A small imaginary one counts as real, and any under 50 cm⁻¹ is raised to that. Estimated vibrations come from a rule of ours, which turns a gas's rigid motions into soft vibrations and is fitted to calculated ones, so their prefactors are only typical ones. On 919 calculated states, most of them outside that fit, it misses the free energy's thermal part by 12% on average (about 13-fold in a rate at 280 °C), and by far more with bulky ligands, so it's shifted to match a like calculated state where there is one. Every site is taken to cover 0.2 nm², to match the calculated one, to ignore its neighbours and to trap each molecule that strikes it while it's empty. Desorption follows from that by detailed balance. “At once” marks a constant over kT/h, about 10¹³ s⁻¹, where this theory fails and no spread is given. A reaction's rate is how fast an unreacted site is converted for good, if that were its only reaction. A product can fall back until its by-product leaves, or until a further step uses it up, which is assumed to take a second. Only the time that a site spends unreacted is counted, so a rate can exceed that step's. An H atom that splits off an arriving molecule on a metal is assumed not to return. The rate includes the wait for a molecule, so it can't exceed the collisions, and methods that all reach that limit may still differ on the barrier. Tunnelling, other conformers and a weakly bound molecule's free gliding are left out, so the spread isn't the whole error. These are single steps on an ideal face, and not rates of growth.", "celsius": [150, 250, 350], "pressures_Pa": {"precursor": 10, "co-reactant": 100}}, "surfaces": {"Ru(0001)": {"is": "bare Ru(0001)", "work_function_eV": {"r²SCAN+rVV10": 5.14}}, "Si₃N₄": {"is": "amorphous Si₃N₄ with 4.3 NH₂ and 4.3 NH per nm²", "note": "This is one patch of 1.2 nm² of one glass, whose sites differ from each other and from other patches'. Its top has tetrahedra that share an edge, which may be unusually reactive.", "slab's_band_edges_from_the_vacuum_eV": {"r²SCAN+rVV10": {"highest_filled": -4.53, "lowest_empty": -0.76}, "HSE06-D3(BJ)": {"highest_filled": -5.15, "lowest_empty": -0.75}}}}, "precursor_on_the_clean_surfaces": {"Ru(0001)": {"cell": "1.57 nm², 100 atoms before the gas, 3×3 k-points and 540 eV", "doubts": ["Some of these results are doubtful; see the notes after them."], "whole_molecule": {"held_by": "2 bonds between its Rh and the face's Ru, 4 bonds between its O and the face's Ru and 3 bonds between its C and the face's Ru", "shortest_distances_Å": {"its Rh to the face's Ru": 2.57, "its O to the face's Ru": 2.07, "its C to the face's Ru": 2.21}, "its_most_stretched_bond": "Rh–O, by 109%", "bader_charge_of_the_bound_molecule_e": -1.23, "binding_energy_eV": {"r²SCAN+rVV10": -4.52, "rev-vdW-DF2": -3.51, "optB88-vdW": -3.39, "spread": "1.13 eV (25%)"}, "vibrations": "calculated", "desorption": {"log10_prefactor_per_second_at_250_C": 22.6, "log10_rate_constant_per_second": {"r²SCAN+rVV10": [-33.1, -22.4, -15.2], "rev-vdW-DF2": [-21.1, -12.7, -7.1], "optB88-vdW": [-19.6, -11.5, -6.1], "spread": [13.5, 10.9, 9.1]}}}, "fastest_reaction_by_r²SCAN+rVV10_at_250_C": {"equation": "Rh(acac)₃ → C₁₅H₂₀O₆Rh* + H*, by C–H scission", "doubts": ["Some of these results are doubtful; see the notes after them."], "sort": "scission of one of its C–H bonds", "lengths_at_its_top_Å": {"C–H, parting": 1.42}, "bader_charge_of_the_gas's_atoms_at_its_end_e": -1.48, "vibrations": "calculated and estimated", "log10_prefactor_per_second_at_250_C": 12.9, "notes_on_the_results": {"doubts": ["By r²SCAN+rVV10 at 250 °C its H could return within a second, so its rate holds only if that H is carried off.", "Its reaction energy is that of a lower form of the product, to which no way was calculated."]}}, "other_reactions": [{"equation": "Rh(acac)₃ → Rh(acac)₂* + acac*", "doubts": ["Some of these results are doubtful; see the notes after them."], "notes_on_the_results": {"doubts": ["Its top is a constrained structure, and no saddle.", "At 250 °C its product mostly falls back.", "On its path the molecule comes near its periodic image, so the values include that contact."]}}], "notes_on_the_results": {"doubts": ["The bound molecule comes within 2.8 Å of its periodic image, so its energy includes that contact.", "The bound molecule has a bond far longer than in the gas (Rh–O, by 109%), so it's only loosely called whole. Its binding, and the barriers that count from it, are those of a molecule that has already opened or partly come apart."]}}, "Si₃N₄": {"cell": "2.33 nm², 210 atoms before the gas, 1×1 k-points and 540 eV", "whole_molecule": {"held_by": "1 hydrogen bond between its O and the face's H", "shortest_distances_Å": {"its O to the face's H": 2.22}, "bader_charge_of_the_bound_molecule_e": -0.02, "binding_energy_eV": {"r²SCAN+rVV10": -1.1, "rev-vdW-DF2": -0.93, "optB88-vdW": -1.24, "HSE06-D3(BJ)": -1.22, "ωB97M-V": -1.19, "spread": "0.31 eV (28%)"}, "vibrations": "calculated", "desorption": {"log10_prefactor_per_second_at_250_C": 19.3, "log10_rate_constant_per_second": {"r²SCAN+rVV10": [7.5, 9.8, 11.3], "rev-vdW-DF2": [9.6, 11.5, 12.7], "optB88-vdW": [5.8, 8.4, 10.1], "HSE06-D3(BJ)": [6.0, 8.6, 10.3], "ωB97M-V": [6.4, 8.9, 10.6], "spread": [3.8, 3.1, 2.6]}}}, "fastest_reaction_by_r²SCAN+rVV10_at_250_C": {"equation": "N–H* + Rh(acac)₃ → N–Rh(acac)₂* + Hacac", "sort": "exchange of its acac with the face's N–H", "lengths_at_its_top_Å": {"N–H, parting": 1.01, "H–O, forming": 3.1, "Rh–N, forming": 2.79}, "reaction_energy_with_the_by_product_in_the_gas_eV": {"r²SCAN+rVV10": 1.22, "rev-vdW-DF2": 1.09, "optB88-vdW": 0.91, "HSE06-D3(BJ)": 0.97, "ωB97M-V": 1.15, "spread": "0.31 eV (25%)"}, "desorption_barrier_of_the_by_product_eV": {"r²SCAN+rVV10": 1.35, "rev-vdW-DF2": 1.12, "optB88-vdW": 1.31, "HSE06-D3(BJ)": 1.26, "ωB97M-V": 1.46, "spread": "0.34 eV (25%)"}, "vibrations": "calculated", "log10_prefactor_per_second_at_250_C": 12.3, "notes_on_the_results": {"doubts": ["A path with a saddle 0.23 eV lower was passed over, for its poorer product or its other stages."]}}}}, "co_reactant_on_the_clean_surface": {"Ru(0001)": {"cell": "1.01 nm², 64 atoms before the gas, 3×3 k-points and 510 eV", "doubts": ["Some of these results are doubtful; see the notes after them."], "whole_molecule": {"held_by": "2 bonds between its H and the face's Ru", "shortest_distances_Å": {"its H to the face's Ru": 1.7}, "its_most_stretched_bond": "H–H, by 28%", "bader_charge_of_the_bound_molecule_e": -0.07, "binding_energy_eV": {"r²SCAN+rVV10": -0.68, "rev-vdW-DF2": -0.51, "optB88-vdW": -0.43, "spread": "0.25 eV (37%)"}, "vibrations": "calculated", "desorption": {"log10_prefactor_per_second_at_250_C": 14.7, "log10_rate_constant_per_second": {"r²SCAN+rVV10": [7.1, 8.5, 9.5], "rev-vdW-DF2": [9.1, 10.2, 10.9], "optB88-vdW": [10.1, 11.0, 11.6], "spread": [3.0, 2.5, 2.1]}}}, "fastest_reaction_by_r²SCAN+rVV10_at_250_C": {"equation": "H₂ → H* + H*", "doubts": ["Some of these results are doubtful; see the notes after them."], "sort": "scission of its H–H bond", "lengths_at_its_top_Å": {"H–H, parting": 1.17}, "bader_charge_of_the_gas's_atoms_at_its_end_e": -0.56, "barrier_eV": {"r²SCAN+rVV10": 0.02, "rev-vdW-DF2": 0.03, "optB88-vdW": 0.04, "spread": "0.02 eV"}, "top_eV": {"r²SCAN+rVV10": -0.66, "rev-vdW-DF2": -0.48, "optB88-vdW": -0.38, "spread": "0.28 eV (42%)"}, "reaction_energy_eV": {"r²SCAN+rVV10": -1.38, "rev-vdW-DF2": -1.17, "optB88-vdW": -1.04, "spread": "0.34 eV (25%)"}, "vibrations": "calculated", "notes_on_the_results": {"doubts": ["By r²SCAN+rVV10 at 250 °C its H could return within a second, so its rate holds only if that H is carried off."]}}, "log10_rate_of_the_fastest_reaction_per_site_per_second": {"r²SCAN+rVV10": [6.3, 6.2, 6.2], "rev-vdW-DF2": [6.3, 6.2, 6.2], "optB88-vdW": [6.3, 6.2, 6.2], "spread": [0.0, 0.0, 0.0]}, "notes_on_the_results": {"doubts": ["The bound molecule has a bond far longer than in the gas (H–H, by 28%), so it's only loosely called whole."]}}}, "comparison": {"about": "These are calculated steps on ideal slabs, and no forecast of whether or where a film grows, even where the methods agree. A rule that we built on such steps called 22 of 50 published cases of selective deposition rightly (44%), where always saying “no selectivity” gets 25. What follows comes from the same states as the rates above. The precursor's uptake is how often an empty site gains it for at least a second. Where the bound molecule stays that long, every collision is assumed to count, less any that a calculated saddle before that state turns back. Otherwise it's the collisions times the chance of its likeliest reaction that leaves its central atom there. It has a range where a product can fall back or carry that atom off, or where the whole molecule, if it ignored its neighbours, would fill most sites but leaves within a second, as the further step that uses that state up takes a second or no time. Where r²SCAN+rVV10 has a by-product leave within that second, its calculated exit is the further step, and gives no range.", "log10_of_the_precursor's_uptake_on_Ru(0001)_over_that_on_Si₃N₄": {"r²SCAN+rVV10": [15.3, 13.4, 12.3], "rev-vdW-DF2": [15.8, 14.1, 13.0], "optB88-vdW": [11.8, 10.7, 10.1], "spread": [4.0, 3.4, 2.9]}, "at_250_C": "By r²SCAN+rVV10, on Ru(0001) the precursor binds by 4.5 eV and stays, and is assumed to be taken up at every collision, which is an upper limit, as any barrier on its way in is left out. On Ru(0001) its bound state already has a bond far longer than in the gas, and so is partly reacted. On Si₃N₄ the precursor is taken up by reacting (N–H* + Rh(acac)₃ → N–Rh(acac)₂* + Hacac), at about 10^-9 s⁻¹. On Si₃N₄ that reaction may have an easier way than the one that is given, so the rate may be too low. Its calculated uptake is at least tenfold faster on Ru(0001) by all 3 methods."}}